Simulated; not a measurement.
{"formula": "Y2Zr4Al3C3", "space_group": "C2/c", "property": "plasma frequency and Fermi velocity", "method": {"name": "r²SCAN", "program": "The DFT code and BoltzTraP2 26.3.1", "known_error": "In our tests on 28 metals, its plasma frequencies missed the measured ones by 13% in the median and were mostly too high, most of all in the magnets Fe and FeSn, at 1.7 and 2.6 times the measured."}, "notes": ["BoltzTraP2 interpolated the bands from 1025 irreducible k-points. The sums over the Fermi surface are at 300 K, without spin–orbit coupling. The plasma frequency is Drude's, unscreened. All electrons are taken to have one mean free path λ, which isn't calculated. Correlations that make electrons heavier are left out."], "structure": {"cell": {"a": 10.126, "b": 5.856, "c": 15.142, "beta": 103.22}, "sites": [["Y", "8f", 0.0448, 0.0823, 0.8907], ["Zr", "8f", 0.1103, 0.4096, 0.0815], ["Zr", "8f", 0.226, 0.419, 0.4186], ["Al", "4e", 0, 0.428, 0.25], ["Al", "8f", 0.2432, 0.1578, 0.2505], ["C", "4c", 0.25, 0.25, 0], ["C", "8f", 0.0863, 0.2589, 0.5001]], "relaxed_in": "r²SCAN", "starting_structure": "a calculated one from the Open Quantum Materials Database"}, "values": {"plasma_frequency_eV": 2.63, "rms_fermi_velocity_1e5_m_per_s": 3.72, "resistivity_times_mean_free_path_1e-16_ohm_m2": 27.2, "lowest_plasma_frequency_eV": 1.54, "highest_plasma_frequency_eV": 3.12, "resistivity_times_mean_free_path_along_best_axis_1e-16_ohm_m2": 19.7, "resistivity_times_mean_free_path_along_worst_axis_1e-16_ohm_m2": 73.8}, "ground_state": {"method": "r²SCAN", "program": "dft", "energy_above_hull_meV_per_atom": 47, "magnetic_order": "none"}, "notes_on_the_results": {"notes": ["The plasma frequency is 3.12 eV at 4° from a, 2.93 along b and 1.54 at 4° from the normal to the ab plane, with a root mean square of 2.63. On their own k-mesh, these sums have 0.35 states per eV and atom at the Fermi level.", "The resistivity times λ is 19.7 × 10⁻¹⁶ Ω m² at 4° from a, 21.7 along b and 73.8 at 4° from the normal to the ab plane, with a harmonic mean of 27.2."]}, "run_times": {"this_property": ["r²SCAN single point with band energies, 7 runs (24 atoms, 120 k-points): from 25 s (bands at 57 k-points) to 1.7 min (bands at 1,025 k-points) on 16 vCPUs (AMD EPYC), summing to 6.3 min.", "BoltzTraP2, band interpolation and Boltzmann transport, 4 runs (24 atoms, 8 bands): from 2 s (57 irreducible k-points) to 6 s (1,025 irreducible k-points) on 4 vCPUs (Intel Xeon), summing to 13 s.", "Together these used 1.7 vCPU-hours."]}}